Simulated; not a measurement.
{"material": "amorphous GaNdO₃ on InGaAs₂", "family": "amorphous insulators on silicon, germanium and other cubic channels", "design": {"channel": "InGaAs2", "host": "Ga", "guest": "Nd", "share": 0.5, "nitrogen": 0}, "what": "one periodic stack of amorphous GaNdO₃ and InGaAs₂(001), with two interfaces", "formula": "Ga53In24Nd29As40O99", "method": "A stack is periodic, with two abrupt interfaces on InGaAs₂(001), and has no native oxide, interlayer, hydrogen or fixed charge. Both of the channel's faces end in Ga and In. The insulator has just enough extra anions to take the electrons of the faces' cut bonds. The channel is an unstrained, ordered cell of eight atoms, and not a random alloy. The insulator was melted and quenched between the faces by the learned potential PET-MAD, with every mass set to 25 u, under restraints that keep the channel whole, its back bonds free of anions, the anions apart and the film unpolarised. Then r²SCAN relaxed it for up to about eight steps at one k-point, with the channel's inner planes held, and lined up the two sides by the potentials at their atoms. The insulator's edges are medians over 6 cells of the glass alone, which PET-MAD quenched and r²SCAN relaxed. They are from PBE0 with 1/ε∞ of exact exchange, in one snapshot of PET-MAD's zero-point and 300 K vibrations. The channel's edges are HSE06's at r²SCAN's lattice, with the valence edge raised as spin–orbit coupling raises r²SCAN's. The code is our DFT code, but for the channel's lattice and spin–orbit shift and the glass's ε∞, which are VASP's.", "check_against_measurements": {"summary": "This method failed its check, against internal photoemission from one group on 12 channels and photoemission from seven groups on silicon. Between channels, a change in the insulator's conduction edge over the channel's valence edge was 0.68 eV off (root mean square), where 0.5 was allowed and predicting no change gives 0.70. A change of insulator was 0.69 eV off for electrons, against 0.64, and 0.87 for holes, against 0.92. Without silica, both were about twice as far off as predicting no change. Against internal photoemission, the conduction edges of insulators other than silica lay 0.5 eV too low on silicon, on average, and 0.5 eV too high on germanium. Barriers for holes were 0.7 eV too high on average, and Al₂O₃'s and HfO₂'s on silicon 0.9 to 2.3 eV too high. Nine of the alloy channels weren't compared, SiGe among them. The channel's gap, which the barrier for electrons subtracts, is unchecked, as are the density, the permittivity and the bonds.", "properties": {}}, "known_limit": "Where our DFT code holds a lanthanide's 4f shell in the core, it uses pslibrary's PAW files with an added f projector. That projector was set by agreement with VASP, so a repeat in VASP isn't wholly independent.", "caveats": ["The potential feels no long-range field, and it sets where the ions near the interface end up, and so the interface's dipole. Melting eight pairs again in r²SCAN moved their mean barriers by up to 0.7 eV, and the standard errors leave that out.", "A stack has a gap if r²SCAN gives it over 0.3 eV at its one k-point. The others are averaged in, and the mean is unsound if they are the majority.", "The learned potential treated Nd as La. DFT has Nd with its 4f shell in the core, so the edges leave out any 4f levels.", "By our own rule, a cell is partly crystallised if its cations' strongest Bragg peak is over half a perfect crystal's. Glassy ones have 0.15 to 0.4 of it, and some lie between.", "The hybrid's gaps of these glasses can miss those of real films by about 2 eV either way. Silica's is 9.9 eV against a measured 8.9 (Afanas'ev and Stesmans, 2000)."], "this_stack": {"electron_barrier_ev": 1.794, "hole_barrier_ev": 2.848, "r2scan_gap_at_one_k_point_ev": 1.42}, "mean_of_all_stacks": {"electron_barrier_ev": 2.08, "hole_barrier_ev": 2.563, "percent_with_a_gap": 100.0}, "partly_crystallised": false, "strongest_bragg_peak_of_the_cations": 0.174, "mean_atom_of_the_channel_faces": {"bonds_to_insulator_anions": 2.125, "bonds_to_insulator_cations": 0.062, "bonds_along_the_face": 0.0, "share_with_under_four_bonds": 0.0}, "largest_force_left_ev_angstrom": 0.358, "quench_ps": 13.8, "structure_from_learned_potential": {"lattice_angstrom": [[11.782, 0.0, 0.0], [0.0, 11.782, 0.0], [0.0, 0.0, 33.822]], "sites_fractional": [["Ga", 0.0085, 0.0304, 0.4412], ["In", 0.2436, 0.2665, 0.4389], ["Ga", 0.0168, 0.5115, 0.4374], ["In", 0.2301, 0.7243, 0.4361], ["Ga", 0.5294, 0.0146, 0.4319], ["In", 0.7685, 0.2507, 0.4394], ["Ga", 0.4949, 0.4928, 0.4293], ["In", 0.7166, 0.7093, 0.4418], ["As", 0.1081, 0.3745, 0.3913], ["As", 0.3832, 0.1304, 0.3961], ["As", 0.1088, 0.8772, 0.398], ["As", 0.3857, 0.633, 0.3901], ["As", 0.6266, 0.3718, 0.3934], ["As", 0.8909, 0.1286, 0.3918], ["As", 0.6223, 0.8649, 0.3939], ["As", 0.8844, 0.6278, 0.3953], ["Ga", 0.9999, 0.2507, 0.3472], ["In", 0.2486, 0.999, 0.3514], ["Ga", 0.9975, 0.7537, 0.35], ["In", 0.2493, 0.5005, 0.349], ["Ga", 0.502, 0.2508, 0.3499], ["In", 0.7537, 0.9991, 0.3497], ["Ga", 0.5005, 0.7536, 0.3475], ["In", 0.7544, 0.5021, 0.3489], ["As", 0.1151, 0.125, 0.3048], ["As", 0.385, 0.375, 0.3048], ["As", 0.1151, 0.625, 0.3048], ["As", 0.385, 0.875, 0.3048], ["As", 0.6151, 0.125, 0.3048], ["As", 0.885, 0.375, 0.3048], ["As", 0.6151, 0.625, 0.3048], ["As", 0.885, 0.875, 0.3048], ["Ga", 0.0, 0.0, 0.2613], ["In", 0.25, 0.25, 0.2613], ["Ga", 0.0, 0.5, 0.2613], ["In", 0.25, 0.75, 0.2613], ["Ga", 0.5, 0.0, 0.2613], ["In", 0.75, 0.25, 0.2613], ["Ga", 0.5, 0.5, 0.2613], ["In", 0.75, 0.75, 0.2613], ["As", 0.1151, 0.375, 0.2177], ["As", 0.385, 0.125, 0.2177], ["As", 0.1151, 0.875, 0.2177], ["As", 0.385, 0.625, 0.2177], ["As", 0.6151, 0.375, 0.2177], ["As", 0.885, 0.125, 0.2177], ["As", 0.6151, 0.875, 0.2177], ["As", 0.885, 0.625, 0.2177], ["Ga", 0.0, 0.25, 0.1742], ["In", 0.25, 0.0, 0.1742], ["Ga", 0.0, 0.75, 0.1742], ["In", 0.25, 0.5, 0.1742], ["Ga", 0.5, 0.25, 0.1742], ["In", 0.75, 0.0, 0.1742], ["Ga", 0.5, 0.75, 0.1742], ["In", 0.75, 0.5, 0.1742], ["As", 0.1151, 0.125, 0.1306], ["As", 0.385, 0.375, 0.1306], ["As", 0.1151, 0.625, 0.1306], ["As", 0.385, 0.875, 0.1306], ["As", 0.6151, 0.125, 0.1306], ["As", 0.885, 0.375, 0.1306], ["As", 0.6151, 0.625, 0.1306], ["As", 0.885, 0.875, 0.1306], ["Ga", 0.0015, 0.0003, 0.0878], ["In", 0.252, 0.2481, 0.0878], ["Ga", 0.9983, 0.4997, 0.087], ["In", 0.2477, 0.7543, 0.085], ["Ga", 0.5028, 0.9999, 0.0875], ["In", 0.7499, 0.2498, 0.0861], ["Ga", 0.495, 0.5048, 0.0874], ["In", 0.7587, 0.7426, 0.0881], ["As", 0.1185, 0.3766, 0.0445], ["As", 0.3877, 0.1257, 0.0434], ["As", 0.122, 0.894, 0.0427], ["As", 0.3868, 0.6307, 0.0388], ["As", 0.6127, 0.3847, 0.0447], ["As", 0.8927, 0.1264, 0.0404], ["As", 0.6383, 0.8836, 0.0462], ["As", 0.8914, 0.6244, 0.0407], ["Ga", 0.0282, 0.2423, 0.9988], ["In", 0.2403, 0.0412, 0.994], ["Ga", 0.0088, 0.7663, 0.0013], ["In", 0.2509, 0.4887, 0.9973], ["Ga", 0.4756, 0.2776, 0.0027], ["In", 0.7975, 0.9652, 0.9975], ["Ga", 0.5369, 0.7544, 0.0042], ["In", 0.7253, 0.5305, 0.0002], ["O", 0.8626, 0.7452, 0.6633], ["Nd", 0.7954, 0.0265, 0.873], ["O", 0.1094, 0.5055, 0.8392], ["Ga", 0.5717, 0.1123, 0.7502], ["Nd", 0.1633, 0.039, 0.9018], ["O", 0.7139, 0.5529, 0.6328], ["O", 0.4104, 0.6348, 0.6824], ["Ga", 0.2175, 0.6246, 0.8461], ["Ga", 0.3847, 0.1974, 0.5663], ["O", 0.6321, 0.1248, 0.4502], ["O", 0.9222, 0.2873, 0.7066], ["Ga", 0.5786, 0.7863, 0.5768], ["Nd", 0.7895, 0.7429, 0.9151], ["O", 0.4631, 0.1772, 0.7826], ["Ga", 0.8957, 0.6142, 0.7545], ["O", 0.9556, 0.8426, 0.5806], ["O", 0.3703, 0.4188, 0.4496], ["O", 0.0938, 0.2425, 0.8883], ["O", 0.9985, 0.3635, 0.5553], ["O", 0.4821, 0.3183, 0.5812], ["O", 0.8676, 0.2784, 0.4891], ["O", 0.2562, 0.0794, 0.7213], ["Ga", 0.5901, 0.1816, 0.4984], ["Ga", 0.7251, 0.5887, 0.5813], ["Ga", 0.8365, 0.583, 0.6635], ["O", 0.9479, 0.474, 0.6515], ["O", 0.7003, 0.4387, 0.9483], ["Ga", 0.2012, 0.3164, 0.6488], ["Nd", 0.2689, 0.9981, 0.493], ["Ga", 0.329, 0.7574, 0.5377], ["O", 0.5379, 0.8368, 0.8202], ["Nd", 0.4378, 0.3788, 0.8167], ["O", 0.7247, 0.1801, 0.6216], ["O", 0.4066, 0.1013, 0.6091], ["O", 0.7343, 0.0439, 0.9469], ["Ga", 0.5358, 0.8409, 0.7605], ["O", 0.4875, 0.7411, 0.5332], ["O", 0.0682, 0.6682, 0.6355], ["O", 0.387, 0.8941, 0.7559], ["Nd", 0.5432, 0.1962, 0.6469], ["O", 0.9339, 0.2851, 0.7993], ["O", 0.4267, 0.4556, 0.7453], ["O", 0.1198, 0.151, 0.9695], ["O", 0.4535, 0.694, 0.8998], ["O", 0.0027, 0.0448, 0.7735], ["Nd", 0.0475, 0.1913, 0.5247], ["O", 0.8738, 0.0359, 0.6934], ["O", 0.1318, 0.9575, 0.5419], ["Ga", 0.9804, 0.7974, 0.6311], ["O", 0.7483, 0.3453, 0.5599], ["Ga", 0.2635, 0.4796, 0.4844], ["Nd", 0.3078, 0.7621, 0.9443], ["O", 0.4735, 0.9497, 0.4775], ["O", 0.4573, 0.1293, 0.5227], ["Ga", 0.0905, 0.8095, 0.5516], ["Nd", 0.8439, 0.1591, 0.7567], ["O", 0.5582, 0.2064, 0.9642], ["Ga", 0.5108, 0.8205, 0.8751], ["Nd", 0.7697, 0.8692, 0.7077], ["O", 0.8259, 0.2166, 0.8972], ["Nd", 0.705, 0.6958, 0.8157], ["O", 0.2152, 0.9291, 0.8114], ["O", 0.4512, 0.3771, 0.8843], ["O", 0.872, 0.5682, 0.808], ["Nd", 0.0702, 0.5282, 0.587], ["Ga", 0.3709, 0.9798, 0.7089], ["O", 0.9052, 0.4166, 0.8772], ["O", 0.6641, 0.225, 0.7303], ["O", 0.1554, 0.5718, 0.4569], ["O", 0.1955, 0.69, 0.8933], ["O", 0.6389, 0.9691, 0.7586], ["O", 0.0214, 0.5471, 0.7326], ["Ga", 0.006, 0.4173, 0.6988], ["Nd", 0.2914, 0.2963, 0.9159], ["O", 0.1144, 0.1865, 0.643], ["O", 0.9633, 0.6325, 0.8985], ["O", 0.579, 0.5896, 0.4654], ["Ga", 0.2377, 0.8098, 0.7742], ["O", 0.1451, 0.7128, 0.8069], ["O", 0.2757, 0.1478, 0.8554], ["Ga", 0.9025, 0.6438, 0.5106], ["O", 0.8564, 0.7668, 0.7613], ["Nd", 0.6384, 0.4256, 0.7281], ["Nd", 0.4341, 0.4814, 0.6302], ["Nd", 0.1003, 0.1986, 0.8181], ["O", 0.4825, 0.0884, 0.7041], ["O", 0.3322, 0.5459, 0.8223], ["O", 0.4948, 0.7241, 0.6159], ["Ga", 0.9625, 0.3003, 0.9073], ["Ga", 0.505, 0.5967, 0.5135], ["Nd", 0.2384, 0.9968, 0.6023], ["O", 0.8082, 0.7542, 0.4919], ["O", 0.6271, 0.4193, 0.7984], ["O", 0.5846, 0.5303, 0.5569], ["O", 0.1331, 0.1188, 0.4606], ["Ga", 0.474, 0.774, 0.6654], ["O", 0.9198, 0.5089, 0.4812], ["O", 0.8303, 0.8206, 0.851], ["O", 0.2398, 0.1549, 0.5534], ["Nd", 0.5129, 0.02, 0.9413], ["O", 0.6297, 0.6635, 0.9722], ["Ga", 0.0962, 0.6038, 0.9257], ["Nd", 0.9106, 0.1883, 0.6445], ["Nd", 0.7739, 0.3299, 0.8363], ["Nd", 0.7479, 0.2467, 0.9609], ["O", 0.2599, 0.7993, 0.4904], ["Ga", 0.5974, 0.3751, 0.5483], ["O", 0.6385, 0.8827, 0.8991], ["O", 0.6963, 0.1117, 0.5298], ["O", 0.5558, 0.3873, 0.6686], ["O", 0.3541, 0.2964, 0.6598], ["O", 0.3626, 0.9206, 0.5515], ["O", 0.9435, 0.318, 0.9613], ["Nd", 0.8188, 0.9331, 0.5358], ["O", 0.2254, 0.4433, 0.6172], ["O", 0.2387, 0.3159, 0.7857], ["Nd", 0.0056, 0.8716, 0.812], ["O", 0.1127, 0.6805, 0.9732], ["O", 0.1918, 0.3432, 0.4927], ["O", 0.2208, 0.7488, 0.5771], ["O", 0.3775, 0.3735, 0.9763], ["O", 0.9348, 0.007, 0.4876], ["Nd", 0.5489, 0.5266, 0.9151], ["O", 0.3337, 0.1178, 0.9412], ["O", 0.4565, 0.8587, 0.9747], ["O", 0.7908, 0.5606, 0.7171], ["O", 0.8497, 0.5473, 0.5515], ["O", 0.8926, 0.8331, 0.9714], ["O", 0.1874, 0.4801, 0.9387], ["O", 0.9069, 0.1208, 0.5729], ["O", 0.6852, 0.619, 0.876], ["O", 0.1602, 0.3783, 0.7002], ["O", 0.6123, 0.9329, 0.5634], ["Nd", 0.0776, 0.0149, 0.7087], ["Ga", 0.4989, 0.9738, 0.5312], ["O", 0.9985, 0.0106, 0.8615], ["Ga", 0.9641, 0.5403, 0.8528], ["O", 0.2035, 0.9165, 0.9509], ["O", 0.0911, 0.8966, 0.6518], ["O", 0.5832, 0.3347, 0.4972], ["O", 0.3468, 0.8772, 0.6681], ["Nd", 0.1983, 0.7284, 0.6797], ["Ga", 0.8728, 0.4005, 0.5244], ["Ga", 0.767, 0.1903, 0.5687], ["O", 0.1351, 0.8418, 0.7333], ["O", 0.3485, 0.5712, 0.5183], ["O", 0.2857, 0.6725, 0.747], ["O", 0.4018, 0.9325, 0.8869], ["Ga", 0.4268, 0.6109, 0.7378], ["O", 0.7455, 0.1375, 0.8206], ["O", 0.0428, 0.6753, 0.5301], ["Nd", 0.3342, 0.261, 0.7273], ["Nd", 0.1838, 0.5022, 0.7722], ["Nd", 0.3853, 0.0168, 0.8228], ["O", 0.7237, 0.7397, 0.572], ["O", 0.553, 0.6806, 0.7598], ["O", 0.5742, 0.8355, 0.6998]]}, "structure_after_r2scan": {"lattice_angstrom": [[11.782, 0.0, 0.0], [0.0, 11.782, 0.0], [0.0, 0.0, 33.822]], "sites_fractional": [["Ga", 0.0135, 0.0177, 0.442], ["In", 0.2438, 0.2561, 0.4408], ["Ga", 0.0259, 0.5008, 0.4383], ["In", 0.2398, 0.7208, 0.439], ["Ga", 0.531, 0.0137, 0.4314], ["In", 0.7695, 0.2403, 0.4399], ["Ga", 0.5008, 0.4857, 0.4297], ["In", 0.7266, 0.6993, 0.4434], ["As", 0.1131, 0.3664, 0.3912], ["As", 0.3832, 0.1266, 0.3953], ["As", 0.1124, 0.8682, 0.3985], ["As", 0.3911, 0.6302, 0.3909], ["As", 0.6313, 0.3661, 0.3931], ["As", 0.8956, 0.1222, 0.3923], ["As", 0.6283, 0.8614, 0.3955], ["As", 0.8906, 0.6212, 0.3958], ["Ga", 0.9987, 0.2491, 0.3474], ["In", 0.2471, 0.9964, 0.3518], ["Ga", 0.9978, 0.7514, 0.3504], ["In", 0.2507, 0.5004, 0.3502], ["Ga", 0.5015, 0.25, 0.35], ["In", 0.7533, 0.9981, 0.3502], ["Ga", 0.5022, 0.7543, 0.3485], ["In", 0.7545, 0.5015, 0.3493], ["As", 0.1151, 0.125, 0.3048], ["As", 0.385, 0.375, 0.3048], ["As", 0.1151, 0.625, 0.3048], ["As", 0.385, 0.875, 0.3048], ["As", 0.6151, 0.125, 0.3048], ["As", 0.885, 0.375, 0.3048], ["As", 0.6151, 0.625, 0.3048], ["As", 0.885, 0.875, 0.3048], ["Ga", 0.0, 0.0, 0.2613], ["In", 0.25, 0.25, 0.2613], ["Ga", 0.0, 0.5, 0.2613], ["In", 0.25, 0.75, 0.2613], ["Ga", 0.5, 0.0, 0.2613], ["In", 0.75, 0.25, 0.2613], ["Ga", 0.5, 0.5, 0.2613], ["In", 0.75, 0.75, 0.2613], ["As", 0.1151, 0.375, 0.2177], ["As", 0.385, 0.125, 0.2177], ["As", 0.1151, 0.875, 0.2177], ["As", 0.385, 0.625, 0.2177], ["As", 0.6151, 0.375, 0.2177], ["As", 0.885, 0.125, 0.2177], ["As", 0.6151, 0.875, 0.2177], ["As", 0.885, 0.625, 0.2177], ["Ga", 0.0, 0.25, 0.1742], ["In", 0.25, 0.0, 0.1742], ["Ga", 0.0, 0.75, 0.1742], ["In", 0.25, 0.5, 0.1742], ["Ga", 0.5, 0.25, 0.1742], ["In", 0.75, 0.0, 0.1742], ["Ga", 0.5, 0.75, 0.1742], ["In", 0.75, 0.5, 0.1742], ["As", 0.1151, 0.125, 0.1306], ["As", 0.385, 0.375, 0.1306], ["As", 0.1151, 0.625, 0.1306], ["As", 0.385, 0.875, 0.1306], ["As", 0.6151, 0.125, 0.1306], ["As", 0.885, 0.375, 0.1306], ["As", 0.6151, 0.625, 0.1306], ["As", 0.885, 0.875, 0.1306], ["Ga", 0.0025, 0.9984, 0.0864], ["In", 0.2507, 0.2483, 0.0871], ["Ga", 0.9978, 0.4993, 0.0858], ["In", 0.2482, 0.7537, 0.0835], ["Ga", 0.5031, 0.9989, 0.0863], ["In", 0.7495, 0.2495, 0.0852], ["Ga", 0.4954, 0.5041, 0.0863], ["In", 0.7593, 0.7423, 0.0864], ["As", 0.1143, 0.3722, 0.0431], ["As", 0.3844, 0.123, 0.0431], ["As", 0.1219, 0.892, 0.0401], ["As", 0.3867, 0.6285, 0.0363], ["As", 0.6097, 0.3813, 0.0433], ["As", 0.8884, 0.1223, 0.0392], ["As", 0.6356, 0.8805, 0.0438], ["As", 0.8891, 0.6204, 0.038], ["Ga", 0.0223, 0.2369, 0.9969], ["In", 0.2445, 0.0396, 0.9898], ["Ga", 0.0081, 0.7624, 0.9985], ["In", 0.2495, 0.4828, 0.9963], ["Ga", 0.4732, 0.271, 0.0009], ["In", 0.7938, 0.9619, 0.9941], ["Ga", 0.5358, 0.7531, 0.9995], ["In", 0.7191, 0.5255, 0.9969], ["O", 0.8707, 0.7284, 0.6633], ["Nd", 0.7987, 0.019, 0.8706], ["O", 0.0998, 0.4936, 0.8344], ["Ga", 0.5738, 0.0999, 0.7502], ["Nd", 0.1512, 0.0512, 0.9016], ["O", 0.7162, 0.5382, 0.6323], ["O", 0.41, 0.6249, 0.6787], ["Ga", 0.2089, 0.6113, 0.8421], ["Ga", 0.3676, 0.1987, 0.5642], ["O", 0.6166, 0.1413, 0.4481], ["O", 0.91, 0.2695, 0.7022], ["Ga", 0.595, 0.7807, 0.5732], ["Nd", 0.7936, 0.7385, 0.912], ["O", 0.4578, 0.1605, 0.7814], ["Ga", 0.8889, 0.5977, 0.7542], ["O", 0.9686, 0.8223, 0.5808], ["O", 0.372, 0.41, 0.4459], ["O", 0.0916, 0.2459, 0.8866], ["O", 0.9891, 0.3284, 0.5598], ["O", 0.4703, 0.3175, 0.582], ["O", 0.8652, 0.2587, 0.4906], ["O", 0.2557, 0.07, 0.7177], ["Ga", 0.5493, 0.205, 0.4918], ["Ga", 0.73, 0.576, 0.5814], ["Ga", 0.8335, 0.5687, 0.6645], ["O", 0.9482, 0.4628, 0.652], ["O", 0.6884, 0.4322, 0.9457], ["Ga", 0.189, 0.2877, 0.6507], ["Nd", 0.2787, 0.0036, 0.4965], ["Ga", 0.3531, 0.7727, 0.5381], ["O", 0.5454, 0.8291, 0.818], ["Nd", 0.4307, 0.3693, 0.8146], ["O", 0.7103, 0.1566, 0.6202], ["O", 0.4062, 0.0996, 0.6047], ["O", 0.7318, 0.0421, 0.9437], ["Ga", 0.5379, 0.8302, 0.758], ["O", 0.5039, 0.7348, 0.53], ["O", 0.0871, 0.652, 0.6337], ["O", 0.3889, 0.8838, 0.754], ["Nd", 0.533, 0.184, 0.6461], ["O", 0.9287, 0.2772, 0.7941], ["O", 0.4254, 0.4432, 0.7432], ["O", 0.1127, 0.1438, 0.9676], ["O", 0.4529, 0.6978, 0.899], ["O", 0.0092, 0.0382, 0.7701], ["Nd", 0.0347, 0.1582, 0.5268], ["O", 0.8743, 0.0203, 0.6912], ["O", 0.1347, 0.9439, 0.5415], ["Ga", 0.9922, 0.7761, 0.6315], ["O", 0.7387, 0.3213, 0.5588], ["Ga", 0.2718, 0.4709, 0.4836], ["Nd", 0.3018, 0.7618, 0.9404], ["O", 0.4816, 0.9607, 0.4789], ["O", 0.416, 0.1526, 0.5137], ["Ga", 0.1071, 0.791, 0.5526], ["Nd", 0.846, 0.1442, 0.7539], ["O", 0.5581, 0.1949, 0.9647], ["Ga", 0.5199, 0.8177, 0.8731], ["Nd", 0.7728, 0.8529, 0.7055], ["O", 0.8229, 0.2103, 0.8938], ["Nd", 0.7117, 0.7052, 0.8135], ["O", 0.214, 0.9099, 0.8089], ["O", 0.4419, 0.3809, 0.882], ["O", 0.8591, 0.5597, 0.8072], ["Nd", 0.0566, 0.4966, 0.5916], ["Ga", 0.3723, 0.9709, 0.7077], ["O", 0.8941, 0.4101, 0.8746], ["O", 0.6668, 0.2134, 0.7322], ["O", 0.1625, 0.5672, 0.4568], ["O", 0.2002, 0.6714, 0.8908], ["O", 0.6441, 0.9567, 0.7553], ["O", 0.0129, 0.5229, 0.7345], ["Ga", 0.9988, 0.3977, 0.6995], ["Nd", 0.2908, 0.2993, 0.9148], ["O", 0.0991, 0.1597, 0.6455], ["O", 0.9623, 0.6235, 0.8965], ["O", 0.5878, 0.5855, 0.4638], ["Ga", 0.2348, 0.793, 0.7714], ["O", 0.1364, 0.7004, 0.8033], ["O", 0.2633, 0.1333, 0.8525], ["Ga", 0.9196, 0.6195, 0.5127], ["O", 0.8524, 0.7537, 0.7591], ["Nd", 0.6334, 0.4079, 0.7289], ["Nd", 0.4122, 0.4525, 0.6345], ["Nd", 0.0952, 0.192, 0.816], ["O", 0.4836, 0.0812, 0.7033], ["O", 0.3237, 0.5347, 0.8176], ["O", 0.5026, 0.732, 0.6116], ["Ga", 0.9574, 0.299, 0.9052], ["Ga", 0.5132, 0.5865, 0.5125], ["Nd", 0.249, 0.9774, 0.6006], ["O", 0.8314, 0.734, 0.4925], ["O", 0.6185, 0.3945, 0.7987], ["O", 0.5934, 0.5251, 0.5563], ["O", 0.1344, 0.1078, 0.4629], ["Ga", 0.4809, 0.7635, 0.6622], ["O", 0.9325, 0.4881, 0.4824], ["O", 0.8406, 0.8209, 0.8489], ["O", 0.2238, 0.1401, 0.5556], ["Nd", 0.5149, 0.0147, 0.9381], ["O", 0.6301, 0.6609, 0.9679], ["Ga", 0.096, 0.595, 0.9236], ["Nd", 0.8953, 0.166, 0.6439], ["Nd", 0.7741, 0.315, 0.8318], ["Nd", 0.7428, 0.2433, 0.9552], ["O", 0.2715, 0.8019, 0.4918], ["Ga", 0.5912, 0.3689, 0.5504], ["O", 0.6496, 0.8771, 0.8971], ["O", 0.6314, 0.1212, 0.5302], ["O", 0.5456, 0.3667, 0.6703], ["O", 0.3438, 0.2774, 0.6609], ["O", 0.3901, 0.9307, 0.5509], ["O", 0.9353, 0.3113, 0.9595], ["Nd", 0.8377, 0.8982, 0.5382], ["O", 0.2131, 0.4122, 0.6175], ["O", 0.2377, 0.3038, 0.7843], ["Nd", 0.0115, 0.8714, 0.809], ["O", 0.1153, 0.6805, 0.9694], ["O", 0.196, 0.3379, 0.4929], ["O", 0.2461, 0.7677, 0.5785], ["O", 0.372, 0.3649, 0.9749], ["O", 0.9353, 0.9957, 0.4876], ["Nd", 0.5513, 0.53, 0.9091], ["O", 0.3335, 0.1202, 0.939], ["O", 0.4525, 0.8578, 0.9713], ["O", 0.7838, 0.5418, 0.717], ["O", 0.8553, 0.5246, 0.5525], ["O", 0.8903, 0.8288, 0.9685], ["O", 0.1803, 0.4681, 0.9383], ["O", 0.8792, 0.0877, 0.5675], ["O", 0.6847, 0.622, 0.8729], ["O", 0.1526, 0.3546, 0.7018], ["O", 0.642, 0.9215, 0.5577], ["Nd", 0.0803, 0.0039, 0.7046], ["Ga", 0.5278, 0.9939, 0.5308], ["O", 0.0013, 0.0137, 0.8577], ["Ga", 0.9566, 0.5318, 0.8502], ["O", 0.2043, 0.9174, 0.9459], ["O", 0.0999, 0.8836, 0.6494], ["O", 0.5667, 0.3552, 0.4974], ["O", 0.3537, 0.8705, 0.6658], ["Nd", 0.2118, 0.7268, 0.6775], ["Ga", 0.871, 0.3758, 0.5274], ["Ga", 0.7417, 0.163, 0.5665], ["O", 0.1385, 0.8326, 0.7298], ["O", 0.3598, 0.5612, 0.5154], ["O", 0.2826, 0.6573, 0.7431], ["O", 0.4216, 0.9398, 0.8825], ["Ga", 0.4271, 0.5996, 0.7354], ["O", 0.7502, 0.1228, 0.8175], ["O", 0.057, 0.6493, 0.5365], ["Nd", 0.3346, 0.2448, 0.7282], ["Nd", 0.1816, 0.488, 0.7687], ["Nd", 0.3757, 0.006, 0.8205], ["O", 0.7396, 0.7267, 0.5719], ["O", 0.5513, 0.6694, 0.7586], ["O", 0.5806, 0.8207, 0.6976]]}, "definitions": "The barrier for holes is the channel's valence edge less the insulator's, and that for electrons is the insulator's conduction edge less the channel's. By our own rule, the glass's valence edge passes over one filled level for every 20 anions, which in oxides usually puts it 0.2 to 0.7 eV under the highest, and with nitrogen can put it further. Its conduction edge passes over up to as many empty levels that are spread over fewer than ten atoms.", "run_times": ["r²SCAN and HSE06 on the channel's crystal in our DFT code (8 atoms): 279 s on 16 vCPUs (AMD EPYC).", "melt, quench and vibrations of the glass with PET-MAD, 6 runs (105 atoms): 993 to 2,172 s each on 4 vCPUs (AMD EPYC, Intel Xeon).", "r²SCAN relaxation of the glass in our DFT code, 6 runs (105 atoms): 308 to 794 s each on 16 vCPUs (AMD EPYC, Intel Xeon).", "levels of the glass in our DFT code, once with HSE06 and twice with dielectric-dependent PBE0, 6 runs (105 atoms): 303 to 572 s each on 16 vCPUs (AMD EPYC, Intel Xeon).", "melt and quench of the insulator on the channel with PET-MAD, 10 runs (245 atoms): 1,145 to 1,378 s each on 16 vCPUs (AMD EPYC).", "r²SCAN relaxation of the stack in our DFT code, 10 runs (245 atoms): 418 to 848 s each on 16 vCPUs (AMD EPYC, Intel Xeon)."]}